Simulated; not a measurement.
{"formula": "BeCdGe2As4", "space_group": "I-4", "property": "refractive index and optical absorption", "method": {"name": "r²SCAN by independent particles, moved to HSE06's gap, without excitons, local fields, phonons or spin–orbit coupling", "program": "dft", "known_error": "In our tests on 54 crystals with direct gaps over 1.2 eV, it missed the refractive index measured below the gap by 3% on average, while Abbe numbers were about a quarter too high, and absorption near the edge was often only half the measured."}, "notes": ["The onsets share the error of HSE06's gap. In our tests on 150 semiconductors to which it gave 1 to 4 eV, HSE06 missed the measured gap by 0.3 eV on average, and was up to about 1 eV too narrow in ionic ones."], "caution": "Some of these results are doubtful; see the notes after them.", "structure": {"cell": {"a": 5.66, "c": 11.203}, "sites": [["Be", "2a", 0, 0, 0], ["Cd", "2c", 0, 0.5, 0.25], ["Ge", "2b", 0, 0, 0.5], ["Ge", "2d", 0, 0.5, 0.75], ["As", "8g", 0.2254, 0.2497, 0.8849]], "relaxed_in": "r²SCAN", "starting_structure": "a calculated one from the Open Quantum Materials Database"}, "values": {"refractive_index_at_long_wavelengths": 3.45, "electronic_permittivity": 11.9, "refractive_index_at_589_nm": 4.21, "refractive_index_at_589_nm_by_polarisation": {"across c": 4.22, "along c": 4.21}, "birefringence_at_long_wavelengths": 0.039, "birefringence_at_589_nm": 0.01, "abbe_number": null, "onset_of_direct_absorption_at_1_per_μm_eV": 1.22, "onset_above_band_gap_eV": 0.21, "onset_of_direct_absorption_at_10_per_μm_eV": 1.92, "direct_absorption_at_589_nm_per_μm": 21, "efficiency_of_an_ideal_solar_cell_0.5_μm_thick_by_direct_absorption_percent": 26.3}, "ground_state": {"method": "r²SCAN", "program": "dft", "energy_above_hull_meV_per_atom": 39, "magnetic_order": "none"}, "notes_on_the_results": {"notes": ["Every transition is moved up by 0.39 eV, which makes the least direct gap 1.11 eV, as in HSE06. The band gap in HSE06 is 1.02 eV, and without phonons nothing is absorbed between the two.", "The transition across r²SCAN's least direct gap, at Γ, is allowed: its Kane energy 2|p|²/m is 6.48 eV, as a mean over polarisations (9.7 across c and 0.00 along c). That is summed over the 2 transitions within about 0.03 eV of the lowest.", "Some polarisation reaches 1 per μm at 1.15 eV, and at 1.33 eV all of them do, a spread of 0.18 eV. By axis, it is first reached at 1.15 eV across c and 1.33 eV along c.", "Up to 8 eV, the mean ε₂, smoothed, has peaks of 16 at 4.1 eV and 17 at 5.0 eV.", "Light of 589 nm lies above the direct gap, so the index there is the real part of a complex one, which we haven't tested and which can change fast with the wavelength. The mean index doesn't rise from 656 nm to 486, where it is 4.19 and 3.80, so it has no Abbe number.", "Sunlight (AM1.5G) offers 47.3 mA/cm² above the band gap of 1.02 eV, of which a film 500 nm thick on a mirror, with no reflection at its front, absorbs 39.7 by direct transitions. With only the radiative loss of a perfect absorber with that gap, a film's efficiency would be 26.3%.", "Spin–orbit coupling, which is left out, narrows the least direct gap by 0.12 eV, and may move the onsets by as much.", "The remaining notes are on the crystal's structure and ground state.", "At its size, the gap in r²SCAN is typically 20 to 40% too narrow, by our tests, and can be under half the real one."]}, "run_times": {"this_property": ["HSE06 single point with band energies (8 atoms, 75 k-points, bands at 4 k-points): 25 s on 16 vCPUs (AMD EPYC).", "r²SCAN single point with independent-particle optics, 2 runs (8 atoms, 200 k-points): 23 s (1 k-point for the optics, 13 empty bands) and 6.8 min (35 empty bands) on 4 vCPUs (Intel Xeon).", "Together these used 35 vCPU-minutes."]}}